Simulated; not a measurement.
{"formula": "LaAlO3", "space_group": "Imma", "property": "Bader charges", "method": {"name": "r²SCAN, with Bader's analysis of the density", "program": "our DFT code", "known_error": "In our tests on over 100 crystals, our DFT code's and VASP's mean charges of an element differed by 0.01 e in the median, and by about 0.3 e at most, in perchlorates, where our DFT code's match a calculation with all the electrons."}, "notes": ["A Bader charge is not an oxidation state: in a salt it's usually smaller, and in an alloy it also counts how the atoms share the space.", "Our own script averages the atoms' charges, and gives any maximum of the density on a bond between two like atoms of a non-metal or metalloid to those atoms.", "The remaining notes are on the crystal's structure and ground state.", "The gap in r²SCAN is typically 20 to 30% too narrow, by our tests."], "structure": {"cell": {"a": 5.36, "b": 7.572, "c": 5.374}, "sites": [["La", "4e", 0, 0.25, 0.4993], ["Al", "4a", 0, 0, 0], ["O", "4e", 0, 0.25, 0.9641], ["O", "8g", 0.25, 0.0183, 0.25]], "relaxed_in": "r²SCAN", "starting_structure": "a calculated one from the Open Quantum Materials Database"}, "values": {"mean_charges_e": {"La": 2.15, "Al": 2.59, "O": -1.58}, "mean_basin_volumes_Å3": {"La": 16.6, "Al": 3.1, "O": 11.6}}, "ground_state": {"method": "r²SCAN", "program": "our DFT code", "energy_above_hull_meV_per_atom": 0, "magnetic_order": "none"}, "notes_on_the_results": {"notes": ["The remaining notes are on the crystal's structure and ground state.", "The crystal's relaxation began in space group Pnma with 20 atoms in the primitive cell, and ended within 0.03 Å of the higher symmetry of space group Imma."]}, "run_times": {"this_property": ["Our DFT code, r²SCAN single point with Bader charges (10 atoms, 7×7×7 k-mesh): 9 s on 4 vCPUs (AMD EPYC)."]}}